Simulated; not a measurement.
{"formula": "TiNb2C3", "space_group": "C2/m", "property": "orbital make-up of the electronic states", "method": {"name": "r²SCAN, with Löwdin's projections of the states", "program": "our DFT code", "known_error": "In our tests on 61 crystals, our DFT code and VASP agreed within 0.05 eV on a centre and 1 point on a share nine times in ten, but another choice of orbitals often changes a share by 10 to 60% of itself, and typically moves a centre by 0.1 eV, or by 0.3 for an early metal's d and 0.7 for a metal's p."}, "notes": ["Our DFT code projects the states on free atoms' orbitals, made orthogonal by Löwdin's method, and our own script averages over energy, so counts and shares are approximate.", "A shell's centre is the mean energy of the middle 80% of its filled states, over all its element's atoms, and its marks are the means around their 10% and 90% points. Its count includes its share of the bonds, so a formally empty shell has one too.", "Energies are from the Fermi level, and states are counted down to −17 eV. A shell may have gaps between its marks, so its centre is a mean and needn't be a level. Weight in a distant band can pull a mark far out, and the centre too.", "Densities of states are of both spins, and are converged to about 5%, except beside narrow peaks and in dips. Those at the Fermi level are averaged over about 0.1 eV, so beside a steep edge they take in its tail.", "The rest of the states lies in shells that aren't named, such as most elements' outer s, or in no orbital, as between the atoms. Most metals' empty p shells aren't projected on, so their neighbours' counts and shares take in part of that weight."], "values": {"filled_shells": {"Ti 3d": {"electrons_per_atom": 2.7, "centre_eV": -3.76, "lower_mark_eV": null, "upper_mark_eV": -1.1}, "Nb 4d": {"electrons_per_atom": 3.9, "centre_eV": null, "lower_mark_eV": null, "upper_mark_eV": -1.3}, "C 2p": {"electrons_per_atom": 3.3, "centre_eV": -4.17, "lower_mark_eV": -6.0, "upper_mark_eV": -1.8}}, "states_at_the_fermi_level_per_eV_per_atom": 0.31, "mean_states_per_eV_per_atom_in_ranges_from_the_fermi_level": {"−1.5 to 0 eV": 0.23, "−0.3 to 0 eV": 0.28, "0 to 0.3 eV": 0.35, "0 to 1.5 eV": 0.44}, "shares_at_the_fermi_level_percent": {"Nb 4d": 49, "C 2p": 26, "Ti 3d": 21, "the rest": 4}, "states_at_the_fermi_level_per_eV_per_atom_of_its_element": {"Ti 3d": 0.39, "Nb 4d": 0.46, "C 2p": 0.16}}, "structure": {"cell": {"a": 5.43, "b": 9.408, "c": 5.429, "beta": 109.45}, "sites": [["Ti", "4g", 0, 0.3332, 0], ["Nb", "2a", 0, 0, 0], ["Nb", "2d", 0, 0.5, 0.5], ["Nb", "4h", 0, 0.1685, 0.5], ["C", "4i", 0.2552, 0, 0.7534], ["C", "8j", 0.2494, 0.3314, 0.7545]], "relaxed_in": "r²SCAN", "starting_structure": "a calculated one from the Alexandria database"}, "ground_state": {"method": "r²SCAN", "program": "our DFT code", "energy_above_hull_meV_per_atom": 0, "magnetic_order": "none"}, "notes_on_the_results": {"notes": ["Part of Nb 4d lies far down, among the s bands, which pull its lower mark down to −10.4 eV, and can pull its centre too, which comes out at −4.67 eV, so neither is given as a value.", "Part of Ti 3d lies far down, among the s bands, which pull its lower mark down to −8.6 eV, so that isn't given as a value.", "Within 1.5 eV of the Fermi level the density of states, per eV and atom and averaged over about 0.1 eV, is highest (0.65) at the upper end of that range. Within 1.5 eV of the Fermi level it is lowest (0.12) at the lower end of that range."]}, "run_times": {"this_property": ["Our DFT code, r²SCAN single point with density of states (12 atoms, 448 k-points, 2,925-point k-mesh for the density of states): 29 s on 16 vCPUs (AMD EPYC)."]}}